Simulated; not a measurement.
{"material": "amorphous SiO₂/largely crystalline HfO₂ with an oxide layer of In, at 3.6×10¹⁴ cations/cm²", "family": "thinner and thicker dipole layers between amorphous silica and largely crystalline hafnia", "design": {"dopant": "In", "codopant": null, "share": 50, "cations": 4}, "added_cations_1e14_per_cm2": {"In": 3.63}, "method": "Learned potentials made this structure. NEP89 quenched the two films, and PET-MAD relaxed them, and then, with every mass set to 25 u, melted the middle of the stack at 5000 K, held it at 3200 K for 4.5 ps, cooled it to 1400 K in 9 ps and then to 100 K, and relaxed it. r²SCAN at 500 eV (PAW, Γ point, dipole correction) then relaxed it for up to 12 steps, towards 0.12 eV/Å. Atoms tagged 0 stayed where the potentials put them, and those tagged 2 moved as one body. The undoped stacks' and crystalline oxides' values were calculated beforehand in the DFT code, with the same PAW files. A threshold shift is the vacuum step of a blank, which is the same stack with a layer of HfO₂, less this stack's. The blank's layer has as many cations as this one. What HSE06 adds to the blank is taken from a blank with eight. No cell was tested for whether bonds still join the silica to the hafnia.", "check_against_measurements": "At this dose the method failed its check. With La, Al and Y, mean shifts from the blank were 0.165 V off, where predicting no shift gives 0.166, though the three came out in the measured order. From the stack with no layer, which wasn't the check's zero, they were 0.05 V off. The measured values were interpolated or scaled from other doses, and the other elements and quantities are unchecked at this one. No measured shift was compared for In.", "limits": "There is no silicon channel, gate metal or fixed charge, and the layer was put at the interface by hand. The potentials have no explicit long-range electrostatics. PET-MAD's energies favour large dipoles more than r²SCAN's do, so it probably exaggerates differences between layers. The slab's free faces can set its gap. The melt's height is fixed by an assumed volume for each oxide, which the added thickness mostly repeats.", "note": "This is one small glass. Its step scatters from glass to glass by 0.6 to 1.2 V, depending on the layer, so only the mean of many is a prediction. A state's shares are as the DFT code divides it among the atoms, and another division would give other shares.", "zero_of_the_shifts": "The blank only adds HfO₂ to HfO₂, which should shift nothing, yet its vacuum step lies 0.21 ± 0.05 V from that of the stack with no layer, for an unknown cause. So the zero of these shifts is unsure by about that much, and those from the blank were mostly more negative than the measured ones. This layer's mean shift is negative from the blank and positive from the stack with no layer, so the calculation doesn't show which way it moves a threshold.", "threshold_shift_of_all_cells_V": {"mean": -0.152, "standard_error": 0.062, "cells": 127, "mean_from_the_stack_with_no_layer": 0.06}, "r2SCAN": {"vacuum_step_hafnia_less_silica_eV": -0.468, "slab_gap_eV": 2.823, "highest_filled_state_shares": {"O": 0.95, "Si": 0.0, "Hf": 0.05, "In": 0.0}, "lowest_empty_state_shares": {"O": 0.54, "Si": 0.04, "Hf": 0.05, "In": 0.37}, "threshold_shift_V": -0.455, "largest_force_left_eV_per_angstrom": 0.095, "dopants": {"In": {"effective_coordination_number": 4.81, "oxygen_bond_angstrom": 2.137, "share_of_its_oxygens_on_Si": 0.61, "share_of_its_oxygens_on_Hf": 0.61}}, "Si_O_Si_bridges": 42, "oxygens_on_one_Si": 13, "O_O_bonds": 0}, "structure_from_the_learned_potentials": {"cell_angstrom": [10.5, 10.5, 28.0], "elements": "O O Si Si Si O O O Si O O Si O O Si O Si O Si Si O O O O O Si O Si O O O O Si O Si Si O O Si O O O O Si O O O O O O Si O O Si O O O O O O Si O Si O Si Si O O O Si Si O O O O O O O Hf O O Hf O Hf O Hf Hf O Hf O Hf Hf O O Hf O O O Hf O O O O O O Hf O O Hf O O Hf O O Hf O Hf O Hf O Hf Hf Hf O Hf O Hf O O O Hf O O O O O O O O O Hf O O Hf O In O O O In In O In O", "tags": "1110001110011001101110100001111000000010001001111010111100111110101110002211112111212211122112112221222112211121111121111221221112121211221111121111111111", "positions_angstrom": [[5.104, 9.68, 11.14], [9.16, 0.754, 10.843], [1.054, 6.785, 11.129], [5.177, 0.056, 6.985], [10.236, 8.836, 7.371], [8.065, 0.122, 8.684], [2.708, 0.854, 12.924], [2.158, 10.158, 10.628], [7.925, 1.714, 11.389], [1.141, 4.42, 7.764], [4.697, 5.555, 5.804], [1.288, 4.891, 13.502], [8.15, 3.347, 11.073], [2.021, 5.082, 5.4], [1.091, 3.98, 6.198], [2.16, 7.869, 11.639], [7.633, 9.318, 15.37], [6.965, 6.523, 6.948], [8.975, 9.964, 9.834], [4.832, 5.206, 9.564], [1.204, 6.377, 9.578], [5.476, 10.496, 8.548], [8.184, 6.738, 9.34], [4.266, 1.364, 6.586], [8.49, 2.088, 6.955], [3.159, 6.142, 5.93], [2.283, 10.496, 5.614], [5.326, 0.391, 10.112], [3.67, 3.308, 12.262], [1.731, 2.168, 10.796], [4.8, 6.753, 10.009], [9.384, 10.019, 6.575], [2.674, 8.983, 6.128], [4.204, 9.258, 6.706], [2.622, 1.268, 6.598], [8.585, 3.684, 6.611], [8.774, 4.814, 7.792], [2.877, 6.382, 7.517], [2.472, 1.052, 9.805], [6.706, 0.15, 6.379], [2.934, 7.616, 5.246], [1.292, 8.655, 6.96], [3.306, 9.08, 13.332], [8.154, 0.487, 7.106], [1.854, 2.555, 6.02], [8.17, 8.839, 10.737], [3.263, 4.706, 9.444], [8.78, 9.548, 14.214], [5.739, 4.526, 10.787], [9.471, 7.399, 7.178], [7.181, 4.56, 11.569], [7.084, 4.106, 6.021], [8.238, 10.011, 16.696], [2.415, 2.349, 12.277], [6.562, 1.299, 10.631], [5.153, 6.754, 13.412], [10.009, 3.853, 5.765], [5.543, 4.683, 8.168], [7.648, 7.656, 15.723], [10.054, 7.314, 11.329], [10.409, 9.739, 14.282], [2.595, 5.708, 14.038], [2.144, 9.717, 12.23], [2.164, 1.002, 8.158], [8.538, 7.25, 10.804], [2.068, 5.464, 8.581], [1.079, 5.398, 11.996], [4.03, 1.385, 10.053], [6.099, 9.674, 14.945], [8.352, 6.4, 7.81], [6.032, 5.204, 6.694], [10.206, 9.215, 8.951], [9.326, 3.274, 21.109], [1.82, 10.134, 20.49], [8.958, 1.462, 18.865], [3.157, 9.195, 15.991], [4.436, 0.405, 18.715], [8.929, 2.861, 15.226], [3.263, 8.535, 20.939], [5.215, 4.361, 15.153], [6.162, 5.966, 17.541], [7.014, 2.708, 14.462], [9.905, 8.618, 22.754], [5.844, 3.631, 19.848], [1.851, 1.539, 22.415], [3.032, 1.498, 20.752], [4.257, 10.486, 14.672], [4.877, 5.649, 19.947], [0.385, 2.632, 15.332], [4.08, 3.316, 20.905], [8.637, 1.355, 20.905], [9.451, 10.112, 18.314], [0.81, 9.976, 17.771], [6.761, 4.69, 21.65], [5.894, 10.151, 19.805], [8.526, 5.332, 16.732], [9.717, 6.968, 20.868], [7.163, 7.681, 22.68], [5.888, 6.554, 21.729], [7.863, 9.099, 19.225], [9.831, 10.109, 20.614], [1.456, 3.49, 20.616], [1.932, 8.586, 22.569], [6.577, 1.818, 20.202], [2.988, 8.268, 18.856], [0.577, 6.861, 22.329], [1.674, 6.75, 20.63], [4.712, 3.399, 18.231], [4.488, 6.872, 18.306], [2.553, 5.331, 18.796], [1.843, 4.965, 22.638], [4.414, 2.893, 16.404], [2.233, 1.742, 18.828], [6.754, 4.231, 13.119], [8.413, 3.465, 17.42], [0.137, 4.956, 14.627], [8.67, 5.178, 20.87], [5.786, 8.408, 18.021], [1.527, 3.558, 18.366], [7.779, 6.092, 11.683], [0.81, 6.717, 18.742], [2.974, 5.111, 20.93], [0.463, 3.323, 22.31], [2.312, 3.378, 16.411], [8.333, 8.477, 21.275], [9.847, 1.358, 22.597], [2.764, 10.317, 17.797], [10.428, 2.952, 17.265], [6.747, 2.722, 16.561], [7.33, 10.271, 21.273], [2.464, 7.435, 15.322], [9.867, 5.148, 22.65], [0.336, 0.655, 15.01], [5.347, 8.326, 20.492], [7.426, 6.762, 20.129], [3.992, 6.682, 16.337], [3.893, 6.701, 21.99], [4.258, 10.458, 21.177], [3.522, 1.042, 16.257], [9.625, 7.671, 17.938], [7.54, 7.345, 18.108], [7.726, 4.189, 19.182], [5.189, 1.793, 14.551], [0.639, 10.208, 22.203], [0.625, 9.743, 12.822], [9.834, 6.628, 15.858], [1.315, 6.643, 16.748], [1.387, 3.184, 13.394], [0.447, 8.288, 14.935], [4.477, 7.854, 11.704], [5.919, 6.351, 15.45], [10.414, 5.025, 18.988], [4.549, 4.79, 13.201], [7.743, 1.589, 12.989]]}, "structure_after_r2SCAN": {"cell_angstrom": [10.5, 10.5, 28.0], "elements": "O O Si Si Si O O O Si O O Si O O Si O Si O Si Si O O O O O Si O Si O O O O Si O Si Si O O Si O O O O Si O O O O O O Si O O Si O O O O O O Si O Si O Si Si O O O Si Si O O O O O O O Hf O O Hf O Hf O Hf Hf O Hf O Hf Hf O O Hf O O O Hf O O O O O O Hf O O Hf O O Hf O O Hf O Hf O Hf O Hf Hf Hf O Hf O Hf O O O Hf O O O O O O O O O Hf O O Hf O In O O O In In O In O", "tags": "1110001110011001101110100001111000000010001001111010111100111110101110002211112111212211122112112221222112211121111121111221221112121211221111121111111111", "positions_angstrom": [[5.178, 9.772, 11.164], [9.169, 0.838, 10.779], [0.95, 6.713, 10.978], [5.177, 0.056, 6.985], [10.236, 8.836, 7.371], [8.065, 0.122, 8.684], [2.621, 0.7, 12.808], [2.254, 10.03, 10.458], [7.916, 1.798, 11.291], [1.141, 4.42, 7.764], [4.697, 5.555, 5.804], [1.153, 4.778, 13.224], [8.123, 3.444, 10.999], [2.021, 5.082, 5.4], [1.091, 3.98, 6.198], [2.065, 7.778, 11.461], [7.491, 9.185, 14.976], [6.965, 6.523, 6.948], [8.996, 10.002, 9.829], [4.83, 5.27, 9.522], [1.084, 6.411, 9.41], [5.476, 10.496, 8.548], [8.124, 6.769, 9.323], [4.266, 1.364, 6.586], [8.49, 2.088, 6.955], [3.159, 6.142, 5.93], [2.283, 10.496, 5.614], [5.346, 0.453, 10.089], [3.659, 3.084, 12.181], [1.66, 2.032, 10.71], [4.852, 6.84, 9.846], [9.384, 10.019, 6.575], [2.674, 8.983, 6.128], [4.204, 9.258, 6.706], [2.622, 1.268, 6.598], [8.585, 3.684, 6.611], [8.774, 4.814, 7.792], [2.877, 6.382, 7.517], [2.493, 0.987, 9.754], [6.706, 0.15, 6.379], [2.934, 7.616, 5.246], [1.292, 8.655, 6.96], [3.204, 8.92, 13.118], [8.154, 0.487, 7.106], [1.854, 2.555, 6.02], [8.177, 8.894, 10.727], [3.247, 4.782, 9.506], [8.629, 9.398, 13.8], [5.669, 4.595, 10.796], [9.471, 7.399, 7.178], [7.152, 4.633, 11.549], [7.084, 4.106, 6.021], [8.098, 9.934, 16.27], [2.355, 2.203, 12.179], [6.566, 1.426, 10.491], [5.051, 6.668, 13.168], [10.009, 3.853, 5.765], [5.543, 4.683, 8.168], [7.554, 7.535, 15.351], [9.987, 7.256, 11.306], [10.243, 9.635, 13.922], [2.466, 5.597, 13.727], [2.053, 9.53, 12.014], [2.164, 1.002, 8.158], [8.478, 7.297, 10.781], [2.068, 5.464, 8.581], [1.0, 5.248, 11.696], [4.023, 1.401, 10.017], [5.953, 9.494, 14.567], [8.352, 6.4, 7.81], [6.032, 5.204, 6.694], [10.206, 9.215, 8.951], [9.171, 3.119, 20.733], [1.666, 9.98, 20.114], [8.787, 1.305, 18.509], [3.064, 9.062, 15.711], [4.293, 0.211, 18.311], [8.806, 2.859, 14.999], [3.108, 8.38, 20.562], [5.034, 4.212, 14.865], [6.003, 5.755, 17.19], [6.855, 2.683, 14.328], [9.75, 8.464, 22.377], [5.679, 3.472, 19.462], [1.696, 1.385, 22.039], [2.877, 1.344, 20.376], [4.111, 10.375, 14.41], [4.723, 5.49, 19.582], [0.234, 2.501, 15.048], [3.925, 3.162, 20.528], [8.483, 1.201, 20.528], [9.267, 9.96, 17.922], [0.627, 9.829, 17.374], [6.607, 4.536, 21.273], [5.754, 9.999, 19.419], [8.406, 5.309, 16.479], [9.562, 6.814, 20.491], [7.009, 7.527, 22.304], [5.733, 6.4, 21.352], [7.69, 8.945, 18.827], [9.676, 9.955, 20.237], [1.301, 3.336, 20.239], [1.777, 8.432, 22.192], [6.4, 1.659, 19.8], [2.804, 8.079, 18.486], [0.423, 6.706, 21.952], [1.52, 6.596, 20.254], [4.444, 3.249, 17.897], [4.333, 6.699, 17.93], [2.412, 5.208, 18.417], [1.689, 4.811, 22.262], [4.164, 2.771, 16.073], [2.08, 1.587, 18.465], [6.743, 4.296, 13.078], [8.35, 3.396, 17.134], [-0.044, 4.902, 14.275], [8.516, 5.024, 20.493], [5.655, 8.193, 17.625], [1.398, 3.429, 18.035], [7.679, 6.183, 11.664], [0.676, 6.601, 18.366], [2.82, 4.956, 20.553], [0.308, 3.168, 21.933], [2.126, 3.314, 16.043], [8.179, 8.323, 20.899], [9.692, 1.203, 22.22], [2.568, 10.182, 17.461], [10.323, 2.743, 16.979], [6.651, 2.678, 16.377], [7.176, 10.117, 20.896], [2.349, 7.345, 14.99], [9.712, 4.994, 22.274], [0.122, 0.556, 14.644], [5.193, 8.172, 20.115], [7.268, 6.618, 19.763], [3.858, 6.543, 15.96], [3.738, 6.547, 21.614], [4.104, 10.304, 20.8], [3.224, 0.944, 15.902], [9.491, 7.578, 17.607], [7.407, 7.13, 17.751], [7.565, 4.079, 18.847], [5.112, 1.636, 14.403], [0.484, 10.053, 21.826], [0.503, 9.668, 12.478], [9.686, 6.567, 15.481], [1.171, 6.553, 16.377], [1.286, 3.081, 13.174], [0.324, 8.216, 14.58], [4.524, 7.904, 11.555], [5.826, 6.202, 15.133], [10.284, 4.88, 18.58], [4.396, 4.738, 12.925], [7.677, 1.613, 12.862]]}, "run_times": ["melt and quench of 2 cells with the learned potential PET-MAD, 64 runs (154 atoms): 1,990 to 5,156 s each on 4 vCPUs (AMD EPYC, Intel Xeon).", "r²SCAN relaxation, 127 runs (154 atoms): 94 to 569 s each on 16 vCPUs (AMD EPYC, Intel Xeon).", "HSE06 single point, 4 runs (154 atoms): 332 to 412 s each on 16 vCPUs (AMD EPYC)."]}